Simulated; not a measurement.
{"formula": "YCu4In", "space_group": "F-43m", "property": "pair of antisites", "of": {"defect": "Cu and In on each other's sites", "charge": 0}, "method": {"name": "r²SCAN supercell, relaxed in a fixed cell", "program": "dft", "known_error": "It wasn't checked against measurement; in our tests larger cells changed it by up to 0.52 eV, and may change it by more where the two atoms aren't neighbours or leave their sites."}, "notes": ["Two nearby atoms of unlike elements, from among Cu, In and Y, were exchanged in a supercell of 48 atoms that repeats every 10.2 Å, and all atoms were relaxed in the fixed cell."], "caution": "The crystal's structure or ground state is in some doubt; see the notes after the results.", "values": {"energy_to_exchange_two_nearby_atoms_eV": 1.13}, "structure": {"cell": {"a": 7.178}, "sites": [["Y", "4a", 0, 0, 0], ["Cu", "16e", 0.6246, 0.6246, 0.6246], ["In", "4c", 0.25, 0.25, 0.25]], "relaxed_in": "r²SCAN", "starting_structure": "a calculated one from the Materials Project"}, "ground_state": {"method": "r²SCAN", "program": "dft", "energy_above_hull_meV_per_atom": 0, "magnetic_order": "none"}, "notes_on_the_results": {"notes": ["The cheapest pair is Cu–In (2.98 Å), whose exchange takes 1.13 eV.", "The mean distance to the atoms that were nearest to each site goes from 2.54 to 2.61 Å with In on Cu's site (6 Cu) and from 3.01 to 2.97 Å with Cu on In's site (4 Y, 1 In and 11 Cu, which end at 2.91 to 3.07 Å).", "A learned potential (PET-OMat) gave DFT its first guess, and found no other low minimum by pushing the atoms around this pair, leaving aside any in which it goes back. Further pairs were relaxed only with that potential, which puts In–Y (3.11 Å) and Cu–Y (2.98 Å) higher, though it can misrank them.", "The remaining notes are on the crystal's structure and ground state.", "The ground state's bands, in r²SCAN, touch or overlap only slightly, and that functional can close a real gap."]}, "run_times": {"this_property": ["The learned potential PET-OMat, relaxations of a supercell with an antisite pair (48 atoms, 3 defect positions): 25 s on 16 vCPUs (Intel Xeon).", "r²SCAN relaxation in a fixed cell, 2 runs (48 atoms, 3×3×3 k-mesh, 4 steps): 42 to 50 s each on 16 vCPUs (AMD EPYC).", "r²SCAN single point, 3 runs (48 atoms): from 90 s (3×3×3 k-mesh, spin-polarised) to 3.0 min (6×6×6 k-mesh) on 16 vCPUs (AMD EPYC), summing to 6.2 min.", "r²SCAN single point, 2 runs (6 atoms): 6 s (6×6×6 k-mesh) and 12 s (12×12×12 k-mesh) on 4 vCPUs (AMD EPYC).", "Together these used 2.2 vCPU-hours.", "Its runs, timed or not, include those on the perfect crystal."]}}